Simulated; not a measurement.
{"formula": "Al3AsSe3", "space_group": "Cm", "property": "infrared spectrum", "method": {"name": "r²SCAN+rVV10, from the harmonic vibrations at Γ and the Born charges, with the response to a field in r²SCAN", "program": "dft", "known_error": "In our tests of r²SCAN on 200 measured infrared and Raman lines of 41 crystals, half of the frequencies were within 1.6% and nine in ten within 7%, soft ones worst, but no intensity was compared with a measurement."}, "notes": ["By symmetry, the optical modes are 12A′ + 6A″, seen in both Raman and infrared spectra.", "Only a few kinds of bond are examined in naming a mode's motion, so it may also stretch others.", "The lines are at their harmonic, transverse frequencies. Stability away from Γ wasn't calculated. Intensities are areas, averaged over directions and for a mole of the formula as it's written. A relative one has the largest as 100. Brackets give the direction of the field that is absorbed. Only the main shares of the kinetic energy are given.", "The remaining notes are on the crystal's structure and ground state.", "The gap in r²SCAN+rVV10 is typically 20 to 30% too narrow, by our tests."], "caution": "Some of these results are doubtful; see the notes after them.", "values": {"infrared_active_lines": 18, "strongest_line_cm-1": 316, "its_intensity_km_per_mol": 433, "total_intensity_km_per_mol": 2388, "highest_polar_longitudinal_frequency_cm-1": 449, "lines": [{"frequency_cm-1": 53, "symmetry": "A″ (∥ b)", "relative_intensity": 2, "raman_active": true, "kinetic_energy": "Se 82%"}, {"frequency_cm-1": 73, "symmetry": "A′ (⊥ b)", "relative_intensity": 0, "raman_active": true, "kinetic_energy": "Se 69%, Al 18%"}, {"frequency_cm-1": 85, "symmetry": "A″ (∥ b)", "relative_intensity": 0, "raman_active": true, "kinetic_energy": "Se 59%, Al 24%, As 18%"}, {"frequency_cm-1": 100, "symmetry": "A″ (∥ b)", "relative_intensity": 0, "raman_active": true, "kinetic_energy": "Se 49%, As 25%, Al 25%"}, {"frequency_cm-1": 111, "symmetry": "A′ (⊥ b)", "relative_intensity": 0, "raman_active": true, "kinetic_energy": "Se 69%, Al 18%"}, {"frequency_cm-1": 126, "symmetry": "A′ (⊥ b)", "relative_intensity": 1, "raman_active": true, "kinetic_energy": "Se 74%"}, {"frequency_cm-1": 168, "symmetry": "A′ (⊥ b)", "relative_intensity": 3, "raman_active": true, "kinetic_energy": "Se 87%"}, {"frequency_cm-1": 200, "symmetry": "A′ (⊥ b)", "relative_intensity": 0, "raman_active": true, "kinetic_energy": "Se 58%, As 40%"}, {"frequency_cm-1": 212, "symmetry": "A′ (⊥ b)", "relative_intensity": 3, "raman_active": true, "kinetic_energy": "Se 57%, As 38%"}, {"frequency_cm-1": 276, "symmetry": "A″ (∥ b)", "relative_intensity": 57, "raman_active": true, "kinetic_energy": "Al 74%, Se 26%", "motion": "stretches Al–Se"}, {"frequency_cm-1": 309, "symmetry": "A″ (∥ b)", "relative_intensity": 35, "raman_active": true, "kinetic_energy": "Al 76%, Se 22%", "motion": "stretches Al–Se"}, {"frequency_cm-1": 316, "symmetry": "A′ (⊥ b)", "relative_intensity": 100, "raman_active": true, "kinetic_energy": "Al 79%, Se 16%", "motion": "stretches Al–Se"}, {"frequency_cm-1": 341, "symmetry": "A″ (∥ b)", "relative_intensity": 98, "raman_active": true, "kinetic_energy": "Al 73%, As 25%", "motion": "stretches Al–As"}, {"frequency_cm-1": 342, "symmetry": "A′ (⊥ b)", "relative_intensity": 97, "raman_active": true, "kinetic_energy": "Al 78%, As 16%", "motion": "stretches Al–As"}, {"frequency_cm-1": 360, "symmetry": "A′ (⊥ b)", "relative_intensity": 16, "raman_active": true, "kinetic_energy": "Al 79%", "motion": "stretches Al–As and Al–Se"}, {"frequency_cm-1": 379, "symmetry": "A′ (⊥ b)", "relative_intensity": 20, "raman_active": true, "kinetic_energy": "Al 89%", "motion": "stretches Al–Se"}, {"frequency_cm-1": 413, "symmetry": "A′ (⊥ b)", "relative_intensity": 81, "raman_active": true, "kinetic_energy": "Al 84%", "motion": "stretches Al–Se"}, {"frequency_cm-1": 436, "symmetry": "A′ (⊥ b)", "relative_intensity": 35, "raman_active": true, "kinetic_energy": "Al 86%", "motion": "stretches Al–Se"}]}, "structure": {"cell": {"a": 12.987, "b": 3.879, "c": 6.803, "beta": 99.13}, "sites": [["Al", "2a", 0, 0, 0], ["Al", "2a", 0.2304, 0, 0.7678], ["Al", "2a", 0.4935, 0, 0.5046], ["As", "2a", 0.4221, 0, 0.8142], ["Se", "2a", 0.1805, 0, 0.0788], ["Se", "2a", 0.6808, 0, 0.5493], ["Se", "2a", 0.9248, 0, 0.3109]], "relaxed_in": "r²SCAN+rVV10", "starting_structure": "a calculated one, made by putting other elements into a structure from the Materials Project or the Crystallography Open Database and relaxing it with the learned potential PET-OMat"}, "ground_state": {"method": "r²SCAN+rVV10", "program": "dft", "energy_above_hull_meV_per_atom": 13, "magnetic_order": "none"}, "notes_on_the_results": {"notes": ["The second strongest line, at 341 cm⁻¹, is 98% as strong as the strongest, so a small error could make them change places.", "The Born charges, as means over directions and each element's atoms, are 2.36 for Al, −1.91 for As and −1.73 for Se. A line's dipole needn't follow from the mean Born charges, since their principal values run from 1.92 to 2.79 for Al and from −2.56 to −0.78 for Se."]}, "run_times": {"this_property": ["r²SCAN+rVV10 finite-difference Γ-point phonons with their ground state (7 atoms, 96 k-points): 69 s on 16 vCPUs (AMD EPYC).", "r²SCAN DFPT permittivity and Born charges with their ground state (7 atoms, 96 k-points, 432-point k-mesh for the density and further k-points of its own for the field's response): 39 s on 16 vCPUs (AMD EPYC).", "Together these used 29 vCPU-minutes."]}}